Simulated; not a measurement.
{"formula": "ScFe4Ga4Al4", "space_group": "I4/mmm", "property": "phonon-limited electrical resistivity", "method": {"name": "Harmonic phonons and their coupling to each spin's electrons by linear response in PBEsol, without spin–orbit coupling, and then the Boltzmann equation with the spins held in the ground state's order, whose result our own script scales to the converged plasma energies", "program": "dft", "known_error": "It leaves out magnons and disorder of the spins, and in our tests it gave 0.24 to 0.79 times the measured resistivities of seven magnets that are ordered at 300 K, and Fe's current a polarisation of 21%, against 77% measured in a film (arXiv:2412.20531)."}, "notes": ["Ga and Al are ordered here on sites with like surroundings, over which a real sample may mix them at random. The resistivity is the ordered model's. Scattering by disorder is left out, and can far outweigh the phonons', so the disordered alloy's may be many times higher.", "The mesh of phonons stands for a supercell 15 Å wide.", "The resistivity that is given without an axis is the inverse of the conductivity's mean over directions, any mean free path is a mean too, and each plasma energy a root mean square.", "Magnons and disorder of the spins are left out. They add to the resistivity and mix the two spins' currents, the more so the nearer the ordering temperature is, which isn't calculated here.", "A magnet's phonons are interpolated plainly, with no correction from the mesh for the Fermi surface, which can put λ a fifth or more off.", "These numbers are for spins that are held in order, which can itself make directions differ. If the real crystal orders only below 300 K, or not at all, then at 300 K its current isn't polarised, and any disordered moments may scatter more than the phonons do.", "It's in PBEsol since we don't run r²SCAN's linear response on magnets.", "The remaining notes are on the crystal's structure and ground state.", "r²SCAN puts the magnetic metals Cr, Fe and Co too low in energy beside many of their compounds, so one that has been made can seem unstable, most of all where that element is among its competing phases.", "r²SCAN can give a metal moments that are too large, or that the real one lacks, and can choose the wrong order."], "caution": "Some of these results are doubtful; see the notes after them.", "structure": {"cell": {"a": 8.568, "c": 5.049}, "sites": [["Sc", "2a", 0, 0, 0], ["Fe", "8f", 0.25, 0.25, 0.25], ["Ga", "8i", 0.3316, 0, 0], ["Al", "8j", 0.2778, 0.5, 0]], "relaxed_in": "r²SCAN", "starting_structure": "a calculated one, made by putting other elements into a structure from the Materials Project or the Crystallography Open Database and relaxing it with the learned potential PET-OMat"}, "values": {"resistivity_300K_microohm_cm": 23, "resistivity_by_axis_300K_microohm_cm": {"a": 19, "c": 39}, "current_weighted_mean_free_path_300K_nm": 9.3, "currents_spin_polarisation_towards_the_majority_percent": 31, "largest_size_of_that_polarisation_along_any_direction_percent": 60, "carriers_by_spin": {"majority": {"plasma_energy_eV": 2.7, "states_at_fermi_level_per_eV_per_atom": 0.17, "electron_phonon_coupling_lambda": 0.27, "transport_electron_phonon_coupling": 0.26}, "minority": {"plasma_energy_eV": 2.5, "states_at_fermi_level_per_eV_per_atom": 0.35, "electron_phonon_coupling_lambda": 0.41, "transport_electron_phonon_coupling": 0.42}}}, "ground_state": {"method": "r²SCAN", "program": "dft", "energy_above_hull_meV_per_atom": 7, "magnetic_order": "ferromagnetic"}, "notes_on_the_results": {"notes": ["The values aren't for the structure given, but for the one to which it relaxes again in PBEsol, where its volume is 3.4% smaller. The moments within its atoms' spheres are 35% below the ground state's, and its net moment is 5.22 μB per formula unit, against the ground state's 7.39.", "The current is shared between the spins by Ziman's formula, as if only phonons scattered, and no collision flipped a spin. Its polarisation is then +31% in the mean over directions, and runs from +24% to +60% with the direction.", "Any mean free path isn't scaled to the converged plasma energies, and its convergence wasn't checked. With an eighth of the points on the mesh for the Fermi surface, the resistivity differs by up to 2%. For a spin that carries much of the current, the density of states on the mesh for the Fermi surface is 7% above the converged one, so λ is probably about as much too high. The phonons' own mesh wasn't refined. The phonons were calculated directly at none of the wavevectors that would double the primitive cell, so an instability there could be missed."]}, "run_times": {"this_property": ["PBEsol single point, 2 runs (13 atoms, spin-polarised): 9 s (45 k-points) and 50 s (500 k-points) on 4 vCPUs.", "PBEsol relaxation (13 atoms, 180 k-points, spin-polarised, 7 steps): 43 s on 4 vCPUs (AMD EPYC).", "PBEsol DFPT electron–phonon coupling with its ground state and Boltzmann resistivity (13 atoms, 6×6×6 k-mesh, 3×3×3 q-mesh, 16×16×16 fine k- and q-mesh, spin-polarised): 2.2 h on 60 vCPUs (Intel Xeon).", "Together these used 133 vCPU-hours."]}}